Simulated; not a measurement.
{"formula": "FeSe2", "space_group": "Pa-3", "property": "self-trapping of a carrier as a small polaron", "of": {"carrier": "electron"}, "method": {"name": "r²SCAN supercell at one k-point, searched from several distortions in PBEsol, with the carrier's self-interaction avoided by taking its energy from an orbital of the distorted, neutral cell and its forces from a run with a twentieth of it", "program": "VASP 6.6.1, with our DFT code for the permittivities", "known_error": "In 34 cases in oxides and halides, of which only three were free holes, it agreed with measurement on whether a carrier traps itself."}, "notes": ["A starting distortion around a single atom was calculated for Fe, and for no other element. The ions of Fe are kept low-spin, and the method hasn't been tested on them.", "The remaining notes are on the crystal's structure and ground state.", "A real form can lie above another if it is made at high pressure or temperature. DFT can also misrank two forms, as r²SCAN puts rutile above anatase, and hcp Co above bcc."], "caution": "The crystal's structure or ground state is in some doubt; see the notes after the results.", "structure": {"cell": {"a": 5.771}, "sites": [["Fe", "4a", 0, 0, 0], ["Se", "8c", 0.3775, 0.3775, 0.3775]], "relaxed_in": "r²SCAN", "starting_structure": "a calculated one from the Materials Project"}, "values": {"trapping_energy_eV": 0.0}, "ground_state": {"method": "r²SCAN", "program": "our DFT code", "energy_above_hull_meV_per_atom": 52, "magnetic_order": "none"}, "notes_on_the_results": {"notes": ["The supercell has 48 atoms, and its images lie 10.0 Å apart. In that cell, at one mean-value k-point, away from Γ, VASP relaxed two starting distortions with PBEsol, in which none bound the electron, and then the likeliest of them with r²SCAN. In r²SCAN, at that k-point, the undistorted cell's lowest empty orbital is 54% on Se and 46% on Fe, counting only what lies within spheres about the atoms, which would miss much of it if it is s-like.", "No self-trapped electron was found. From the likeliest starting structure it spread too far to count as localised in both functionals, even when the forces that it exerts on the atoms were artificially increased. So the trapping energy is given as 0. A large polaron, wider than the cell, isn't ruled out.", "The remaining notes are on the crystal's structure and ground state.", "Another structure of this formula, a measured one (COD 9017436) in space group Pnnm, lies 31 meV per atom below the crystal.", "In r²SCAN, a gap as narrow as this crystal's is often half the real one, or less."]}, "run_times": {"this_property": ["Our DFT code, r²SCAN single point (12 atoms, 54 k-points): 8 s on 4 vCPUs (Intel Xeon).", "Our DFT code, r²SCAN DFPT permittivity and Born charges with their ground state (12 atoms, 54 k-points): 4.0 min on 4 vCPUs (AMD EPYC).", "Our DFT code, r²SCAN DFPT Γ-point phonons with their ground state (12 atoms, 54 k-points): 12 min on 16 vCPUs (Intel Xeon)."]}}